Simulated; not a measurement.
{"formula": "Cu2ZnSiSe2S2", "space_group": "C2", "property": "point defect", "of": {"defect": "Al on Si's site"}, "method": {"name": "r²SCAN supercell at one k-point, searched from several starting structures in PBEsol, corrected for its size, and set against HSE06's band edges", "program": "VASP 6.6.1, with our DFT code for the band edges and the permittivity, and pydefect 0.10.1 for the correction", "known_error": "Twenty-four acceptors' levels were 0.26 eV from measured ones on average, and mostly too deep; formation energies were 0.5 eV off for Schottky and Frenkel pairs, nearly all in halides, and a like calculation of neutral oxygen vacancies was 0.8 eV off."}, "notes": ["Charges from +1 to −1 were calculated, in a supercell of 48 atoms whose images lie 10.1 Å apart. There, at one mean-value k-point, away from Γ, VASP relaxed eight defect structures with PBEsol, and then, with r²SCAN, the best at each charge that the defect held. A relaxation stops, often at its first step in the second functional, once it is predicted to gain under 4 meV more in the first or 8 meV in the second, and that gain is counted. One that runs out of steps may have up to 50 meV left. The size correction (after Kumagai and Oba) uses a static permittivity of 9.2 to 10.2 by axis.", "Only the nearest neighbours are listed, so longer bonds may be left out.", "The remaining notes are on the crystal's structure and ground state.", "r²SCAN puts Cu's and Ag's filled d levels too high, so such a compound's gap is typically 0.6 to 1.1 eV too narrow, and can close."], "values": {"host_band_gap_eV": 2.06, "stable_charges": [0, -1], "transition_levels": [{"charges": "0/-1", "above_valence_band_eV": 0.11, "below_conduction_band_eV": 1.95, "kind": "shallow acceptor"}], "formation_energy_with_fermi_level_at_valence_band_top_eV": {"0": 1.07, "-1": 1.19}, "formation_energy_with_fermi_level_in_mid_gap_eV": 0.16, "growth_for_these_energies": {"favours_the_defect": "most", "chemical_potentials_from_elements_at_0_K_eV": {"Al": -1.87, "Si": -0.33}, "in_equilibrium_with": ["the phases into which the crystal would decompose, in its place", "solid Cu₄Si from our own calculations", "solid ZnSe from the Materials Project", "solid Cu₃SiSe₄ from OQMD", "solid Cu₂ZnSiS₄ from the Materials Project", "solid SiSe₂ (structure by analogy)", "solid CuAlS₂ from the Materials Project"]}}, "structure": {"cell": {"a": 12.006, "b": 5.363, "c": 5.373, "beta": 116.04}, "sites": [["Cu", "4c", 0.2502, 0, 0.2811], ["Zn", "2a", 0, 0.4911, 0], ["Si", "2b", 0, 0.0148, 0.5], ["Se", "4c", 0.1277, 0.7682, 0.8631], ["S", "4c", 0.1204, 0.2381, 0.3859]], "relaxed_in": "r²SCAN", "starting_structure": "a calculated one from the Open Quantum Materials Database"}, "ground_state": {"method": "r²SCAN", "program": "our DFT code", "energy_above_hull_meV_per_atom": 10, "magnetic_order": "none"}, "notes_on_the_results": {"notes": ["Aligned by the mean electrostatic potential, HSE06's valence-band top lies 0.66 eV below r²SCAN's, and its conduction-band bottom 0.15 eV above r²SCAN's, whose gap is 1.25 eV with the supercell's settings. Unless it is said below, a deep level stays put while those edges move, so its depth changes by that edge's shift.", "The level (0/−1) is shallow: no deeper state of its hole was found by a search that began in PBEsol, and a hydrogen-like model with a calculated band mass of 0.76 free-electron masses binds it by roughly 0.11 eV.", "At a charge of −1, it has 2 S at 2.25 Å and 2 Se at 2.37 Å, where Si had 2 S at 2.16 Å and 2 Se at 2.30 Å.", "These energies put the crystal 10 meV per atom above its competing phases of other formulas, which is within the functional's error, so it is taken as level with them, which narrows the chemical potentials' range or fixes them.", "With the Fermi level less than 0.87 eV below the conduction-band bottom its energy is below zero, so it would form until it had pushed the Fermi level back."]}, "run_times": {"this_property": ["Our DFT code, r²SCAN single point (8 atoms, 60 k-points): 18 s on 4 vCPUs (AMD EPYC 7R13).", "Our DFT code, HSE06 single point with band energies (8 atoms, 5×5×5 k-mesh, bands at 2 k-points): 68 s on 16 vCPUs (AMD EPYC).", "Our DFT code, r²SCAN single point with band energies (8 atoms, 128 k-points, bands at 4 k-points): 18 s on 4 vCPUs (Intel Xeon 6975P-C).", "Our DFT code, r²SCAN DFPT Γ-point phonons, permittivity and Born charges with their ground state (8 atoms, 128 k-points, further k-points of its own for the field's response): 6 s on one H100 GPU.", "pydefect, finite-size charge corrections, 7 runs: 2 to 3 s each on 4 vCPUs (Intel Xeon), summing to 16 s.", "Its runs, timed or not, include those on the perfect crystal, and any on an element, but not those behind its hull of competing phases."]}}